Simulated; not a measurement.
{"formula": "Hf3RhPd2Al3", "space_group": "P-62m", "property": "Bader charges", "method": {"name": "r²SCAN, with Bader's analysis of the density", "program": "our DFT code", "known_error": "In our tests on over 100 crystals, our DFT code's and VASP's mean charges of an element differed by 0.01 e in the median, and by about 0.3 e at most, in perchlorates, where our DFT code's match a calculation with all the electrons."}, "notes": ["A Bader charge is not an oxidation state: in a salt it's usually smaller, and in an alloy it also counts how the atoms share the space.", "Our own script averages the atoms' charges, and gives any maximum of the density on a bond between two like atoms of a non-metal or metalloid to those atoms.", "Electrons between the atoms, as in an electride, count as an atom's unless the density has a maximum there.", "The values leave out spin–orbit coupling."], "structure": {"cell": {"a": 6.56, "c": 4.153}, "sites": [["Hf", "3f", 0.4142, 0, 0], ["Rh", "1a", 0, 0, 0], ["Pd", "2d", "1/3", "2/3", 0.5], ["Al", "3g", 0.7583, 0, 0.5]], "relaxed_in": "r²SCAN", "starting_structure": "a calculated one from the Alexandria database"}, "values": {"mean_charges_e": {"Hf": 1.63, "Rh": -3.68, "Pd": -2.75, "Al": 1.43}, "mean_basin_volumes_Å3": {"Hf": 14.5, "Rh": 30.4, "Pd": 27.1, "Al": 8.8}}, "ground_state": {"method": "r²SCAN", "program": "our DFT code", "energy_above_hull_meV_per_atom": 21, "magnetic_order": "none"}, "run_times": {"this_property": ["Our DFT code, r²SCAN single point with Bader charges (9 atoms, 768 k-points): 56 s on 4 vCPUs (Intel Xeon)."]}}